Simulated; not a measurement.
{"series": "Guests put into the same voids of amorphous Ru₅₀Ta₅₀, in which only the guest changes", "guest": "Au", "host": "amorphous Ru₅₀Ta₅₀", "what": "One extra Au atom, put in turn into each cell's roomiest void and the roomiest that lies 4.5 Å or more from that, and the lowest way that was found out of the place in which it comes to rest. That can be the site of a host atom, which it has pushed away. These are single hops, often uphill or with neighbours moving too, and not a path across the film.", "method": "Plane-wave PAW DFT in our DFT code, in neutral cells at the host's own lattice, with a Gaussian smearing of 0.1 eV and no vibrational terms. r²SCAN relaxed the atoms to about 0.025 eV/Å, and ran climbing-image elastic bands to 0.06, at the one k-point (¼, ¼, ¼) and without the program's default test that a top has only one unstable direction. Its energies are single points with a search for lower electronic states, on a shifted 2×2×2 mesh, with a smooth cutoff centred on 510 eV, and are extrapolated to no smearing. PBEsol and RPBE have the same structures, scaled to the host's volume in that functional, with no relaxation or search of their own, so a very low barrier can come out negative. They start from r²SCAN's state, or for a foreign guest from V to Ni afresh, with a moment on it.", "search": "The learned potential PET-MAD-S 1.6 let the guest fall, up to six times, to any lower state that it found within 2 Å or behind a barrier under 0.3 eV. It then pulled it in up to 16 directions until it rested in a well 2 Å or more away, and relaxed up to six of those paths. r²SCAN ran up to four of the lowest. From r²SCAN's start, another learned potential then made bands to up to 32 points around the guest, and r²SCAN ran up to three of the lowest. Where r²SCAN met a lower start, both searches proposed again from there, for up to six rounds in all. r²SCAN's lowest band from the last start that moves the guest 1.8 Å or more is given, with any that ends in a well preferred. In 1 of the voids a like guest's result pointed to a much lower path or site, so its path, or its whole structure with this guest in its place, was tried too, with more rounds from any lower start. ", "definitions": "The solution energy is the cell's with the guest, less the host's and that of an atom of the guest's element. Where the host relaxed to a lower state once the guest was taken out, that state is the reference (host_settled_by_eV). The barrier is the path's top over its start, and the top over the element is the sum of those two. Any settling of the glass along the path counts in its top and end. An element's reference is its crystal, relaxed in each functional: face-centred cubic Au. A rate is (kT/h) exp(−barrier/kT), with that prefactor assumed, for a guest that is already at the start. It ignores the hop back, and so is no rate of diffusion. Neighbours lie within 0.45 Å of the sum of the two covalent radii. Charges and volumes are Bader's, and are null where the program warned of unstable basins at or beside the guest, and for Be, whose charges proved erratic. Moments are Hirshfeld's, and in a host that is otherwise no magnet a small one on the cell alone may be an artefact. atoms_near lists those within 3.6 Å of the guest, by their x, y and z from it in Å. band is at the one k-point, and gives each image's distance of the guest from its start in Å, and its energy in eV. Of the other bands, an unfinished one was usually stopped as too high, so its top is no saddle, and one to no well ends under 0.05 eV below its top. band's_warnings are the program's own codes. estimated_change_at_a_relaxed_volume_eV comes from the pressures and the bulk modulus, and isn't included in any value.", "lab_check": "This missed its check. In 16 scored cases in glasses of metals alone, the main method's mean barrier was on average 48% from the measured activation energy of diffusion (Hahn et al., 1987; Dörner and Mehrer, 1991; Sharma et al., 1994; Faupel et al., 2003; Rigoni et al., 2024), and too low in all, where our mark was 20%. So these single hops' barriers and rates shouldn't be taken for those of long-range diffusion. Changes between guests in one glass were off by a mean of 0.18 eV, or 65% of their measured size, and 8 of the 8 over 0.3 eV had the right sign. Ag's mean barrier in CuZr was 32% over a doubtful measurement that we had set aside beforehand. No solution energy was checked.", "known_errors": "Sites differ, so in nitrides and carbides a case's mean solution energy has a standard error of about 0.24 eV (34% of its typical size), and its mean barrier one of 0.23 eV (18%). In other hosts those are 0.16 eV (26%) and 0.18 eV (16%). A missed path leaves a barrier too high, and a missed site leaves a solution energy too high and usually its barrier too low. A settling of the glass that no run exposed counts as binding, and leaves a solution energy too low. The later rounds of the search lowered the first round's top by over 0.1 eV in 161 of 791 voids. In 5% of hops the motion across the top is chiefly the host's, so the barrier of the guest's own step may differ. In 15 cases, a search twice as hard from another seed moved 90 solution energies by a mean of 0.24 eV (31% of their mean size): 22 down and 14 up by over 0.1 eV, and at worst by 2.0. It moved 88 barriers by a mean of 0.29 eV (22% of their mean size): 22 down and 24 up by over 0.1 eV, and at worst by 2.5. It moved those 15 cases' mean barriers by a mean of 0.16 eV (12% of their mean size). Going from the one k-point to the mesh moved 1309 barriers of voids and vacancies by a mean of 0.05 eV (5% of their mean size), and a 3×3×3 mesh then moved 16 voids' barriers by a mean of 0.02 eV (1% of their mean size). VASP's r²SCAN, on the same structures, differed from 23 barriers by a mean of 0.005 eV (0.5% of their mean size). The test of a top's order left 13 voids' barriers unchanged, 12 of them in metallic glasses. Three more, in trial cells of nitrides, gave no comparison, as the repeat found a lower start. No larger cell was tried.", "the_host": {"cells": "3 periodic cells with no surface, chosen from four or five for a low energy and no strong Bragg peak, though so small a cell can be partly ordered or demixed. Learned potentials quenched them from the melt (NEP89, under 1 GPa, at about 9 K/ps; PET-MAD-S 1.6 at about 60 and 70 K/ps). The learned PET-MAD-S 1.6 annealed each briefly and kept whichever of 550 or more local disturbances, swaps of unlike atoms among them, lowered it, and r²SCAN relaxed it to about zero stress. Such a glass can still settle further, and a deposited film can be more porous, less pure or crystalline.", "atoms_in_a_cell": {"Ru": 50, "Ta": 50}, "in_r²SCAN_without_spin": {"density_g_cm3": 14.5, "one_cell's_rough_bulk_modulus_GPa": 250, "states_at_the_Fermi_level_per_eV_and_atom": 0.72, "mean_Bader_charges_e": {"Ru": -1.0, "Ta": 1.0}}}, "over_the_voids": {"solution_energy_eV": {"count": 6, "mean": {"r²SCAN": 0.57, "PBEsol": 0.44, "RPBE": 0.54}, "r²SCAN's_range": [-0.33, 1.39], "r²SCAN's_standard_error": 0.25, "methods'_agreement_beyond_0.05_eV": {"on_each_member's_sign": {"agree": 5, "disagree": 0, "too_close_to_tell": 1}, "on_each_pair's_order": {"agree": 15, "disagree": 0}}}, "barrier_eV": {"count": 6, "mean": {"r²SCAN": 1.36, "PBEsol": 1.39, "RPBE": 1.27}, "r²SCAN's_range": [0.48, 2.58], "r²SCAN's_standard_error": 0.38, "methods'_agreement_beyond_0.05_eV": {"on_each_member's_sign": {"agree": 6, "disagree": 0}, "on_each_pair's_order": {"agree": 13, "disagree": 0, "too_close_to_tell": 2}}}, "top_over_the_element_eV": {"count": 6, "mean": {"r²SCAN": 1.93, "PBEsol": 1.83, "RPBE": 1.81}, "r²SCAN's_range": [1.5, 2.66], "r²SCAN's_standard_error": 0.17, "methods'_agreement_beyond_0.05_eV": {"on_each_member's_sign": {"agree": 6, "disagree": 0}, "on_each_pair's_order": {"agree": 15, "disagree": 0}}}}, "voids": [{"cell": 1, "solution_energy_eV": {"r²SCAN": 0.48, "PBEsol": 0.41, "RPBE": 0.5}, "barrier_eV": {"r²SCAN": 1.29, "PBEsol": 1.23, "RPBE": 1.16}, "top_over_the_element_eV": {"r²SCAN": 1.77, "PBEsol": 1.64, "RPBE": 1.66}, "end_over_start_eV": {"r²SCAN": 1.07, "PBEsol": 1.1, "RPBE": 1.02}, "log10_of_the_hop's_rate_per_s": {"100 °C": {"r²SCAN": -4.5, "PBEsol": -3.8, "RPBE": -2.8, "spread": 1.7}, "400 °C": {"r²SCAN": 3.5, "PBEsol": 3.9, "RPBE": 4.5, "spread": 1.0}}, "in_r²SCAN": {"start's_distance_from_the_void_Å": 1.0, "at_the_start": {"neighbours": {"Ru": {"count": 6, "shortest_Å": 2.56, "mean_Å": 2.75}, "Ta": {"count": 5, "shortest_Å": 2.54, "mean_Å": 2.82}}, "charge_e": -1.07, "volume_Å³": 18.5, "moment_μB": 0.0, "atoms_near": "Ta -0.96 1.69 -1.64; Ru 1.68 -1.83 0.63; Ru -2.44 -1.13 0.30; Ru 1.41 0.40 2.28; Ta 0.49 2.51 0.93; Ta -0.55 -1.39 2.31; Ru -0.92 -1.33 -2.25; Ru -1.43 1.14 2.15; Ta 1.42 -0.29 -2.44; Ru 2.51 1.27 -0.70; Ta -0.63 -3.17 -0.13"}, "host_atoms_displaced_over_1_Å_at_the_start": {"Ta": 1}, "rise_in_the_cell's_pressure_on_insertion_GPa": 2.78, "estimated_change_at_a_relaxed_volume_eV": {"solution_energy": -0.15, "barrier": -0.03}, "at_the_top": {"neighbours": {"Ru": {"count": 4, "shortest_Å": 2.56, "mean_Å": 2.78}, "Ta": {"count": 4, "shortest_Å": 2.62, "mean_Å": 2.76}}, "charge_e": -0.91, "volume_Å³": 20.0, "moment_μB": 0.0, "atoms_near": "Ru -1.38 -2.16 0.10; Ta 1.24 1.01 -2.07; Ru 0.14 0.45 2.62; Ta 1.80 1.87 0.78; Ta -2.64 0.91 -0.01; Ru -1.68 -0.28 -2.23; Ta 0.68 -2.00 2.01; Ru 0.39 -2.05 -2.26; Ru 2.70 -0.27 1.87; Ru -1.13 2.59 -1.75; Ta -0.88 3.22 1.14; Ta -2.25 -1.25 2.48"}, "moving_most_across_the_top": "the guest", "at_the_end": {"neighbours": {"Ru": {"count": 5, "shortest_Å": 2.54, "mean_Å": 2.87}, "Ta": {"count": 6, "shortest_Å": 2.55, "mean_Å": 2.8}}, "charge_e": -1.24, "volume_Å³": 19.7, "moment_μB": 0.0}, "jump_Å": 2.33, "neighbours_left_behind": 6, "other_atoms_that_moved_over_1_Å": ["Ru 1.2"], "band": [[0.0, 0.0], [0.1, 0.17], [0.2, 0.17], [0.3, 0.34], [0.8, 0.94], [1.4, 1.28], [1.8, 1.23], [2.1, 1.18], [2.2, 1.14], [2.3, 1.03]], "other_bands'_tops_eV": ["2.22", "2.31", "1.67 (unfinished)", "2.21 (unfinished)"], "moved_with_spin": false, "rise_in_the_cell's_pressure_from_start_to_top_GPa": 0.28}}, {"cell": 1, "took_the_site_of_a_host_atom": "Ru", "solution_energy_eV": {"r²SCAN": 0.08, "PBEsol": -0.03, "RPBE": 0.08}, "barrier_eV": {"r²SCAN": 2.58, "PBEsol": 2.53, "RPBE": 2.45}, "top_over_the_element_eV": {"r²SCAN": 2.66, "PBEsol": 2.51, "RPBE": 2.54}, "end_over_start_eV": {"r²SCAN": -0.09, "PBEsol": -0.05, "RPBE": -0.04}, "log10_of_the_hop's_rate_per_s": {"100 °C": {"r²SCAN": -22.0, "PBEsol": -21.3, "RPBE": -20.2, "spread": 1.8}, "400 °C": {"r²SCAN": -6.2, "PBEsol": -5.8, "RPBE": -5.2, "spread": 1.0}}, "in_r²SCAN": {"start's_distance_from_the_void_Å": 1.7, "at_the_start": {"neighbours": {"Ru": {"count": 6, "shortest_Å": 2.81, "mean_Å": 2.96}, "Ta": {"count": 7, "shortest_Å": 2.66, "mean_Å": 2.97}}, "charge_e": -1.03, "volume_Å³": 20.2, "moment_μB": 0.0, "atoms_near": "Ta 1.64 2.02 -0.59; Ta -2.64 -0.35 -0.20; Ta 1.01 -2.41 0.81; Ru 2.71 -0.47 -0.54; Ru -1.08 -1.50 2.12; Ru -1.22 -0.35 -2.55; Ru 0.42 2.43 1.78; Ta -1.67 1.18 2.32; Ru 1.17 -2.22 -1.85; Ta -1.38 2.81 -0.25; Ru -1.34 -2.63 -1.12; Ta 2.28 0.52 2.17; Ta 1.49 0.18 -2.98; Ru -0.25 2.37 -2.64"}, "host_atoms_displaced_over_1_Å_at_the_start": {"Ru": 2}, "rise_in_the_cell's_pressure_on_insertion_GPa": 2.68, "estimated_change_at_a_relaxed_volume_eV": {"solution_energy": -0.14, "barrier": -0.1}, "at_the_top": {"neighbours": {"Ru": {"count": 5, "shortest_Å": 2.59, "mean_Å": 2.84}, "Ta": {"count": 6, "shortest_Å": 2.58, "mean_Å": 2.77}}, "charge_e": -1.19, "volume_Å³": 19.2, "moment_μB": 0.0, "atoms_near": "Ta 2.27 0.65 1.03; Ru -2.14 -1.46 -0.15; Ta 0.52 -2.52 -0.59; Ru 0.14 2.59 0.61; Ta -1.66 0.23 -2.10; Ta -2.08 1.33 1.14; Ru 2.27 -0.58 -1.66; Ta 1.40 1.83 -1.76; Ru -0.13 0.89 2.90; Ru 1.28 -1.55 2.31; Ta -1.30 -1.55 2.37"}, "moving_most_across_the_top": "Ta, 2.7 Å from the guest", "at_the_end": {"neighbours": {"Ru": {"count": 4, "shortest_Å": 2.8, "mean_Å": 2.95}, "Ta": {"count": 7, "shortest_Å": 2.67, "mean_Å": 2.92}}, "charge_e": -1.03, "volume_Å³": 20.1, "moment_μB": 0.0}, "jump_Å": 2.57, "neighbours_left_behind": 8, "other_atoms_that_moved_over_1_Å": ["Ru 3.1", "Ta 2.4"], "band": [[0.0, 0.0], [0.1, 0.16], [0.1, 0.06], [0.3, 0.52], [0.9, 1.81], [1.4, 2.63], [1.7, 2.52], [1.9, 1.97], [2.2, 1.07], [2.5, 0.18], [2.6, -0.09]], "other_bands'_tops_eV": ["3.15", "3.41", "3.51", "3.56", "3.41 (unfinished)", "3.82 (unfinished)"], "moved_with_spin": false, "rise_in_the_cell's_pressure_from_start_to_top_GPa": 0.85}}, {"cell": 2, "took_the_site_of_a_host_atom": "Ta", "solution_energy_eV": {"r²SCAN": -0.33, "PBEsol": -0.3, "RPBE": -0.21}, "barrier_eV": {"r²SCAN": 2.47, "PBEsol": 2.36, "RPBE": 2.2}, "top_over_the_element_eV": {"r²SCAN": 2.13, "PBEsol": 2.05, "RPBE": 1.99}, "end_over_start_eV": {"r²SCAN": 1.63, "PBEsol": 1.56, "RPBE": 1.44}, "log10_of_the_hop's_rate_per_s": {"100 °C": {"r²SCAN": -20.4, "PBEsol": -18.9, "RPBE": -16.8, "spread": 3.6}, "400 °C": {"r²SCAN": -5.3, "PBEsol": -4.5, "RPBE": -3.3, "spread": 2.0}}, "in_r²SCAN": {"start's_distance_from_the_void_Å": 1.9, "at_the_start": {"neighbours": {"Ru": {"count": 5, "shortest_Å": 2.74, "mean_Å": 2.9}, "Ta": {"count": 7, "shortest_Å": 2.74, "mean_Å": 3.02}}, "charge_e": -0.96, "volume_Å³": 20.6, "moment_μB": 0.0, "atoms_near": "Ru -1.31 0.91 2.22; Ta 0.98 -0.98 -2.37; Ta -2.78 -0.13 0.35; Ru 2.45 -1.35 0.22; Ta 2.49 1.26 -0.79; Ru 0.85 2.47 1.33; Ru -0.56 1.05 -2.69; Ta -0.79 -1.65 2.44; Ru -1.60 -1.66 -2.08; Ta 0.27 2.98 -1.11; Ta 0.36 -3.19 -0.26; Ta 1.58 0.41 2.80; Ru -2.33 2.24 -0.95; Ru -2.08 -2.68 0.43"}, "host_atoms_displaced_over_1_Å_at_the_start": {"Ru": 1, "Ta": 2}, "rise_in_the_cell's_pressure_on_insertion_GPa": 2.63, "estimated_change_at_a_relaxed_volume_eV": {"solution_energy": -0.15, "barrier": -0.12}, "at_the_top": {"neighbours": {"Ru": {"count": 3, "shortest_Å": 2.59, "mean_Å": 2.98}, "Ta": {"count": 7, "shortest_Å": 2.58, "mean_Å": 3.03}}, "charge_e": -1.05, "volume_Å³": 22.3, "moment_μB": 0.0, "atoms_near": "Ta -1.88 -0.92 -1.50; Ru 1.50 2.08 0.38; Ta -0.18 -2.34 1.42; Ta 2.08 -0.18 1.83; Ta 1.09 -1.35 -2.51; Ru -0.91 2.96 0.04; Ta 0.62 2.18 -2.17; Ru -1.07 -0.16 3.08; Ru -1.99 1.65 -2.06; Ru 2.76 -1.90 -0.61; Ta 2.98 0.74 -1.56; Ta -2.76 -1.31 1.70"}, "moving_most_across_the_top": "the guest", "at_the_end": {"neighbours": {"Ru": {"count": 5, "shortest_Å": 2.68, "mean_Å": 2.88}, "Ta": {"count": 5, "shortest_Å": 2.61, "mean_Å": 2.83}}, "charge_e": -1.08, "volume_Å³": 21.5, "moment_μB": 0.0}, "jump_Å": 2.4, "neighbours_left_behind": 7, "other_atoms_that_moved_over_1_Å": ["Ru 2.2", "Ta 1.2"], "band": [[0.0, 0.0], [0.2, 0.08], [0.2, 0.39], [0.2, 1.66], [0.2, 1.71], [0.3, 1.47], [0.5, 1.79], [0.8, 2.08], [1.4, 2.41], [2.2, 1.77], [2.4, 1.58]], "other_bands'_tops_eV": ["2.48", "2.49", "5.10 (unfinished)"], "moved_with_spin": false, "rise_in_the_cell's_pressure_from_start_to_top_GPa": 0.91}}, {"cell": 2, "took_the_site_of_a_host_atom": "Ta", "solution_energy_eV": {"r²SCAN": 1.39, "PBEsol": 1.11, "RPBE": 1.27}, "barrier_eV": {"r²SCAN": 0.48, "PBEsol": 0.67, "RPBE": 0.52}, "top_over_the_element_eV": {"r²SCAN": 1.88, "PBEsol": 1.78, "RPBE": 1.79}, "end_over_start_eV": {"r²SCAN": 0.13, "PBEsol": 0.32, "RPBE": 0.18}, "log10_of_the_hop's_rate_per_s": {"100 °C": {"r²SCAN": 6.3, "PBEsol": 3.8, "RPBE": 5.9, "spread": 2.5}, "400 °C": {"r²SCAN": 9.5, "PBEsol": 8.1, "RPBE": 9.3, "spread": 1.4}}, "in_r²SCAN": {"start's_distance_from_the_void_Å": 1.3, "at_the_start": {"neighbours": {"Ru": {"count": 5, "shortest_Å": 2.72, "mean_Å": 2.82}, "Ta": {"count": 7, "shortest_Å": 2.64, "mean_Å": 2.9}}, "charge_e": -1.16, "volume_Å³": 19.4, "moment_μB": 0.0, "atoms_near": "Ta -0.48 -1.87 1.80; Ta -2.12 0.39 -1.57; Ru 0.10 2.07 -1.77; Ru 2.29 0.33 1.53; Ru 0.19 -2.51 -1.22; Ta 2.40 0.63 -1.33; Ru -1.73 2.22 0.49; Ta 1.24 2.50 0.70; Ru -2.32 -1.79 -0.12; Ta -1.05 0.68 2.66; Ta 2.19 -2.03 0.63; Ta 0.45 -0.75 -3.17"}, "host_atoms_displaced_over_1_Å_at_the_start": {"Ru": 1, "Ta": 1}, "rise_in_the_cell's_pressure_on_insertion_GPa": 2.79, "estimated_change_at_a_relaxed_volume_eV": {"solution_energy": -0.17, "barrier": -0.03}, "at_the_top": {"neighbours": {"Ru": {"count": 4, "shortest_Å": 2.59, "mean_Å": 2.65}, "Ta": {"count": 6, "shortest_Å": 2.57, "mean_Å": 2.83}}, "charge_e": -1.15, "volume_Å³": 18.9, "moment_μB": 0.0, "atoms_near": "Ta -1.43 -0.97 1.91; Ru -0.85 2.20 -1.07; Ru -0.87 -2.47 -0.49; Ru 1.41 -0.37 2.24; Ru 2.19 -1.47 -0.51; Ta -0.60 -0.68 -2.54; Ta 1.77 1.65 -1.23; Ta 0.22 2.31 1.56; Ta -2.92 0.12 -0.50; Ta 0.83 -2.88 1.29; Ru 3.08 1.63 0.88; Ru -2.69 2.01 1.30"}, "moving_most_across_the_top": "Ta, 2.7 Å from the guest", "at_the_end": {"neighbours": {"Ru": {"count": 6, "shortest_Å": 2.59, "mean_Å": 2.84}, "Ta": {"count": 6, "shortest_Å": 2.66, "mean_Å": 2.99}}, "charge_e": -0.91, "volume_Å³": 19.5, "moment_μB": 0.0}, "jump_Å": 2.2, "neighbours_left_behind": 4, "other_atoms_that_moved_over_1_Å": ["Ta 1.8", "Ta 1.8", "Ru 1.1", "Ta 1.0"], "band": [[0.0, 0.0], [0.2, 0.16], [0.2, 0.32], [0.1, 0.05], [0.3, 0.06], [1.0, 0.24], [1.1, 0.33], [1.4], [2.0, 0.28], [2.2, 0.08], [2.2, 0.06]], "band's_warnings": ["neb_end_point"], "other_bands'_tops_eV": ["0.36", "0.55", "1.00 (unfinished)", "1.00 (unfinished)", "1.98 (unfinished)"], "moved_with_spin": false, "rise_in_the_cell's_pressure_from_start_to_top_GPa": 0.28}}, {"cell": 3, "solution_energy_eV": {"r²SCAN": 0.95, "PBEsol": 0.88, "RPBE": 0.88}, "barrier_eV": {"r²SCAN": 0.7, "PBEsol": 0.69, "RPBE": 0.65}, "top_over_the_element_eV": {"r²SCAN": 1.64, "PBEsol": 1.57, "RPBE": 1.53}, "end_over_start_eV": {"r²SCAN": 0.14, "PBEsol": 0.14, "RPBE": 0.14}, "log10_of_the_hop's_rate_per_s": {"100 °C": {"r²SCAN": 3.5, "PBEsol": 3.6, "RPBE": 4.1, "spread": 0.6}, "400 °C": {"r²SCAN": 7.9, "PBEsol": 8.0, "RPBE": 8.3, "spread": 0.4}}, "in_r²SCAN": {"start's_distance_from_the_void_Å": 2.8, "at_the_start": {"neighbours": {"Ru": {"count": 2, "shortest_Å": 2.68, "mean_Å": 2.71}, "Ta": {"count": 7, "shortest_Å": 2.58, "mean_Å": 2.82}}, "charge_e": -1.34, "volume_Å³": 20.5, "moment_μB": 0.0, "atoms_near": "Ta 0.78 -0.27 2.44; Ta -2.30 0.78 -0.96; Ta 1.98 -1.08 -1.33; Ta -0.81 -2.36 0.94; Ru 0.52 0.90 -2.47; Ru -1.10 2.07 1.40; Ta -0.90 -1.77 -2.10; Ta 1.44 2.52 -0.32; Ru -0.82 3.08 -1.31; Ta 3.30 0.48 1.02; Ru 1.70 2.12 2.30; Ru 2.42 -2.44 1.05"}, "host_atoms_displaced_over_1_Å_at_the_start": {"Ta": 1}, "rise_in_the_cell's_pressure_on_insertion_GPa": 3.13, "estimated_change_at_a_relaxed_volume_eV": {"solution_energy": -0.2, "barrier": -0.02}, "at_the_top": {"neighbours": {"Ru": {"count": 4, "shortest_Å": 2.71, "mean_Å": 2.9}, "Ta": {"count": 7, "shortest_Å": 2.52, "mean_Å": 2.87}}, "charge_e": -1.29, "volume_Å³": 20.2, "moment_μB": 0.0, "atoms_near": "Ta -1.14 1.63 -1.54; Ta 0.85 -2.30 0.58; Ta 2.19 0.15 1.60; Ru 0.34 2.45 1.12; Ru -2.29 1.26 0.97; Ta 0.25 -1.41 -2.39; Ta -0.57 0.37 2.73; Ru -1.70 -2.25 -0.81; Ru 1.54 1.15 -2.52; Ta 3.02 -0.60 -1.29; Ta -3.32 -0.40 -0.74; Ta -2.52 -1.67 1.89"}, "moving_most_across_the_top": "the guest", "at_the_end": {"neighbours": {"Ru": {"count": 3, "shortest_Å": 2.68, "mean_Å": 2.77}, "Ta": {"count": 8, "shortest_Å": 2.51, "mean_Å": 2.85}}, "charge_e": -1.38, "volume_Å³": 19.9, "moment_μB": 0.0}, "jump_Å": 2.19, "neighbours_left_behind": 4, "other_atoms_that_moved_over_1_Å": [], "band": [[0.0, 0.0], [0.1, 0.05], [0.3, 0.17], [0.6, 0.35], [0.8, 0.57], [1.1, 0.68], [1.4, 0.74], [1.8, 0.67], [2.0], [2.2, 0.2]], "other_bands'_tops_eV": ["0.74", "1.60", "1.00 (unfinished)", "1.74 (unfinished)"], "moved_with_spin": false, "rise_in_the_cell's_pressure_from_start_to_top_GPa": 0.14}}, {"cell": 3, "took_the_site_of_a_host_atom": "Ru", "solution_energy_eV": {"r²SCAN": 0.84, "PBEsol": 0.59, "RPBE": 0.74}, "barrier_eV": {"r²SCAN": 0.66, "PBEsol": 0.85, "RPBE": 0.64}, "top_over_the_element_eV": {"r²SCAN": 1.5, "PBEsol": 1.44, "RPBE": 1.38}, "end_over_start_eV": {"r²SCAN": 0.56, "PBEsol": 0.7, "RPBE": 0.6}, "log10_of_the_hop's_rate_per_s": {"100 °C": {"r²SCAN": 3.9, "PBEsol": 1.4, "RPBE": 4.2, "spread": 2.8}, "400 °C": {"r²SCAN": 8.2, "PBEsol": 6.8, "RPBE": 8.3, "spread": 1.5}}, "in_r²SCAN": {"start's_distance_from_the_void_Å": 1.6, "at_the_start": {"neighbours": {"Ru": {"count": 5, "shortest_Å": 2.66, "mean_Å": 2.78}, "Ta": {"count": 5, "shortest_Å": 2.59, "mean_Å": 2.8}}, "charge_e": -1.01, "volume_Å³": 19.0, "moment_μB": 0.0, "atoms_near": "Ta -0.67 -2.27 1.05; Ru -2.59 -0.07 0.59; Ru 2.59 0.63 0.07; Ru 0.90 2.13 -1.38; Ta 0.28 2.16 1.63; Ta 1.76 -0.68 -2.03; Ru -0.80 -1.99 -1.87; Ta -1.62 2.37 -0.62; Ta -0.90 0.60 -2.76; Ru 1.88 -1.26 2.01; Ru -1.20 0.33 3.03; Ru 1.22 -3.16 -0.55"}, "host_atoms_displaced_over_1_Å_at_the_start": {"Ru": 1, "Ta": 1}, "rise_in_the_cell's_pressure_on_insertion_GPa": 2.42, "estimated_change_at_a_relaxed_volume_eV": {"solution_energy": -0.12, "barrier": -0.08}, "at_the_top": {"neighbours": {"Ru": {"count": 4, "shortest_Å": 2.51, "mean_Å": 2.63}, "Ta": {"count": 5, "shortest_Å": 2.53, "mean_Å": 2.86}}, "charge_e": -1.0, "volume_Å³": 19.3, "moment_μB": 0.0, "atoms_near": "Ru 1.69 -1.79 0.49; Ta -0.50 2.47 -0.26; Ru -1.63 0.80 1.88; Ta -0.90 -2.32 -0.90; Ru 2.03 0.36 -1.72; Ru -2.04 -0.06 -1.78; Ta 0.42 -0.53 2.70; Ta 2.42 1.54 0.81; Ta -3.22 -0.87 0.26; Ru -0.74 -2.93 1.63; Ru 0.21 1.89 -3.03"}, "moving_most_across_the_top": "the guest", "at_the_end": {"neighbours": {"Ru": {"count": 5, "shortest_Å": 2.55, "mean_Å": 2.69}, "Ta": {"count": 6, "shortest_Å": 2.6, "mean_Å": 2.87}}, "charge_e": -1.11, "volume_Å³": 18.5, "moment_μB": 0.0}, "jump_Å": 2.18, "neighbours_left_behind": 5, "other_atoms_that_moved_over_1_Å": ["Ru 2.0", "Ta 1.5", "Ru 1.4"], "band": [[0.0, 0.0], [0.2, 0.2], [0.5, 0.42], [1.0, 0.49], [1.5, 0.74], [1.8], [1.9], [2.0, 0.82], [2.2, 0.72], [2.2, 0.72]], "other_bands'_tops_eV": ["0.86", "2.33 (unfinished)", "2.83 (unfinished)"], "moved_with_spin": false, "rise_in_the_cell's_pressure_from_start_to_top_GPa": 0.72}}], "run_times": ["a search for paths on the learned potential PET-MAD-S 1.6 (101 atoms): 2,024 s on 16 vCPUs (AMD EPYC).", "r²SCAN relaxations and elastic bands in our DFT code, for a guest in a void, 7 runs (101 atoms): 1,702 to 6,587 s each on 16 vCPUs (AMD EPYC 9755, Intel Xeon, Intel Xeon 6975P-C).", "searches for saddles and their ends with a learned potential, and not DFT, 6 runs (101 atoms): 70 to 143 s each on one shared H100.", "r²SCAN relaxations and elastic bands in our DFT code, for a guest in a void, 9 runs (101 atoms): 62 to 155 s each on one H100.", "searches for lower electronic states, and single points in r²SCAN, PBEsol and RPBE, in our DFT code, 6 runs (101 atoms): 153 to 188 s each on one H100.", "a search for paths on the learned potential PET-MAD-S 1.6, 3 runs (101 atoms): 1,384 to 2,236 s each on 4 vCPUs (AMD EPYC).", "r²SCAN relaxation of an element's crystal in our DFT code (1 atoms): 7 s on 8 vCPUs (AMD EPYC).", "PBEsol relaxation of an element's crystal in our DFT code (1 atoms): 7 s on 8 vCPUs (AMD EPYC).", "RPBE relaxation of an element's crystal in our DFT code (1 atoms): 7 s on 8 vCPUs (AMD EPYC).", "searches for lower electronic states, and single points in r²SCAN, PBEsol and RPBE, in our DFT code, 3 runs (100 atoms): 46 to 56 s each on one H200."]}